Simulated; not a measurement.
{"formula": "Sc2O3", "space_group": "R-3c", "property": "Seebeck coefficient against doping and temperature", "of": {"carriers": "electrons"}, "method": {"name": "Boltzmann equation at a constant relaxation time, on r²SCAN's bands with spin–orbit coupling", "program": "The DFT code and BoltzTraP2 26.3.1", "known_error": "In our only tests with gaps over 1 eV in r²SCAN, on three oxides and TiCoSb, whose gaps reach 2.2 eV, it fell short of all 14 measured coefficients, typically by a third."}, "notes": ["BoltzTraP2 interpolated the bands from 204 k-points that symmetry leaves distinct, and misses further points near the edges by about 2 meV.", "Each mass is that of one parabolic band with as many electrons and the same conductivity or Seebeck coefficient.", "The values without an axis are for grains of all orientations side by side.", "While one sign of carrier conducts, the coefficient depends on how the relaxation time changes with energy, and not on its length. The second set of values has scattering in proportion to the density of states, which in doped crystals missed measurements by more, nearly always falling short, and sometimes had the wrong sign.", "Doping only moves the Fermi level in the static crystal's bands, which is crude at 10²¹ per cm³. Phonon drag and polarons are left out, and whether the crystal can be so doped or so heated isn't calculated.", "The remaining notes are on the crystal's structure and ground state.", "The gap in r²SCAN is typically 20 to 30% too narrow, by our tests."], "caution": "Some of these results are doubtful; see the notes after them.", "values": {"net_doping_per_cm3": [1e+18, 1e+19, 1e+20, 1e+21], "seebeck_coefficient_microvolt_per_K": {"300 K": [-755, -557, -360, -176], "600 K": [-837, -639, -441, -246], "900 K": [-872, -674, -475, -278]}, "seebeck_coefficient_with_scattering_by_density_of_states_microvolt_per_K": {"300 K": [-691, -493, -297, -122], "600 K": [-799, -601, -403, -216], "900 K": [-861, -662, -465, -272]}, "seebeck_coefficient_by_axis_microvolt_per_K": {"a": {"300 K": [-756, -557, -361, -177], "600 K": [-837, -639, -441, -245], "900 K": [-870, -672, -474, -276]}, "c": {"300 K": [-751, -553, -356, -170], "600 K": [-837, -639, -441, -247], "900 K": [-881, -683, -485, -288]}}, "conductivity_over_relaxation_time_1e18_per_ohm_m_s": {"300 K": [0.014, 0.14, 1.4, 13], "600 K": [0.011, 0.11, 1.1, 11], "900 K": [0.0098, 0.098, 0.98, 9.6]}, "conductivity_over_relaxation_time_by_axis_1e18_per_ohm_m_s": {"a": {"300 K": [0.017, 0.17, 1.7, 16], "600 K": [0.014, 0.14, 1.4, 14], "900 K": [0.012, 0.12, 1.2, 12]}, "c": {"300 K": [0.0066, 0.066, 0.66, 6.1], "600 K": [0.0053, 0.053, 0.53, 5.1], "900 K": [0.0047, 0.047, 0.47, 4.6]}}, "fermi_level_above_the_conduction_band_bottom_eV": {"300 K": [-0.16, -0.1, -0.04, 0.03], "600 K": [-0.38, -0.27, -0.15, -0.02], "900 K": [-0.62, -0.45, -0.27, -0.08]}, "conductivity_mass_in_electron_masses": {"300 K": [2.0, 2.1, 2.1, 2.2], "600 K": [2.5, 2.5, 2.5, 2.6], "900 K": [2.9, 2.9, 2.9, 2.9]}, "seebeck_mass_in_electron_masses": {"300 K": [7.6, 7.6, 7.6, 7.8], "600 K": [7.2, 7.2, 7.2, 7.1], "900 K": [6.2, 6.2, 6.2, 6.1]}, "highest_power_factor_over_relaxation_time_1e10_W_per_m_K2_s": {"300 K": 40, "600 K": 65, "900 K": 74}, "doping_at_that_power_factor_per_cm3": {"300 K": 1e+21, "600 K": 1e+21, "900 K": 1e+21}, "seebeck_coefficient_at_that_power_factor_microvolt_per_K": {"300 K": -176, "600 K": -246, "900 K": -278}, "gap_of_these_bands_eV": 4.75}, "structure": {"cell": {"a": 5.333, "c": 14.222}, "sites": [["Sc", "12c", 0, 0, 0.1441], ["O", "18e", 0.2992, 0, 0.25]], "relaxed_in": "r²SCAN", "starting_structure": "a calculated one from the Materials Project"}, "ground_state": {"method": "r²SCAN", "program": "dft", "energy_above_hull_meV_per_atom": 37, "magnetic_order": "none"}, "notes_on_the_results": {"notes": ["The bands have a gap of 4.75 eV, against a gap of 4.75 eV without spin–orbit coupling.", "Within 0.3 eV of their bottom, the conduction bands have minima at a point near k = (0.29, 0.29, 0) (6 valleys). Here k is in the reciprocal axes of the conventional cell. Valleys with a barrier of under 15 meV between them count as one.", "The highest power factor is sought among the dopings of 10¹⁷ to 10²¹ per cm³ that give the coefficient the carriers' own sign, and leave the Fermi level within 0.5 eV of the gap. At 300, 600 and 900 K it is still rising at one of those limits.", "The remaining notes are on the crystal's structure and ground state.", "The crystal lies 37 meV per atom above another structure of this formula, a measured one (COD 4501808) in space group Ia-3."]}, "run_times": {"this_property": ["r²SCAN+SOC single point with band energies, 2 runs (10 atoms, 108 k-points): 6 s (bands at 44 k-points) and 17 s (bands at 200 k-points) on 16 vCPUs (AMD EPYC).", "BoltzTraP2, band interpolation and Boltzmann transport (10 atoms, 13 bands, 204 irreducible k-points): 7 s on 4 vCPUs (AMD EPYC).", "BoltzTraP2, band interpolation and search for valleys (10 atoms, 13 bands, 204 irreducible k-points): 2 s on 4 vCPUs (AMD EPYC).", "Together these used 6.7 vCPU-minutes."]}}